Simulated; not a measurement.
{"formula": "SrBiCoRuO6", "space_group": "Pc", "property": "refractive index and optical absorption", "method": {"name": "r²SCAN+U by independent particles, moved to HSE06's gap, without excitons, local fields, phonons or spin–orbit coupling", "program": "dft", "known_error": "We have no test on magnets, and in our tests on 54 other crystals with direct gaps over 1.2 eV, it missed the refractive index measured below the gap by 3% on average."}, "notes": ["In a magnet one shift for all transitions is crude, and those within an ion's own shell, which colour many such crystals, are missing. With Bi, spin–orbit coupling could lower the edge by anything from almost nothing to about 1.2 eV, and no value from this spectrum is corrected for that. If p, d or f levels of Bi form a band edge, spin–orbit coupling mixes them, which can brighten a weak or forbidden transition, though not one that parity forbids.", "Spin–orbit coupling, which is left out, may change the gap and this spectrum.", "The onsets share the error of HSE06's gap. In our tests on 44 magnetic insulators of 3d metals, HSE06 missed the measured gap, mostly an edge of absorption, by 0.7 eV on average, and was usually too wide.", "The remaining notes are on the crystal's structure and ground state.", "The magnetic orders were compared without spin–orbit coupling, which is strong on Ru, and can change which is lowest.", "r²SCAN+U can choose the wrong magnetic order, or give one to a crystal that really has none."], "caution": "Some of these results are doubtful; see the notes after them.", "structure": {"cell": {"a": 5.488, "b": 5.705, "c": 9.631, "beta": 124.61}, "sites": [["Sr", "2a", 0, 0.2108, 0], ["Bi", "2a", 0.4824, 0.3166, 0.4763], ["Co", "2a", 0.2569, 0.2424, 0.7479], ["Ru", "2a", 0.7648, 0.2426, 0.2545], ["O", "2a", 0.0512, 0.4414, 0.2407], ["O", "2a", 0.0944, 0.2307, 0.4972], ["O", "2a", 0.4685, 0.2843, 0.0123], ["O", "2a", 0.5127, 0.0542, 0.2928], ["O", "2a", 0.598, 0.4825, 0.7965], ["O", "2a", 0.9224, 0.0306, 0.7154]], "relaxed_in": "r²SCAN+U (U = 2.3 eV on Co)", "starting_structure": "a calculated one from the Alexandria database"}, "values": {"refractive_index_at_long_wavelengths": 2.64, "electronic_permittivity": 6.96, "refractive_index_at_589_nm": 3.23, "refractive_index_at_589_nm_by_polarisation": {"at 50° from c": 3.13, "along b": 3.26, "at 16° from a": 3.3}, "birefringence_at_long_wavelengths": 0.12, "birefringence_at_589_nm": 0.172, "abbe_number": null, "onset_of_direct_absorption_at_1_per_μm_eV": 2.11, "onset_above_band_gap_eV": 0.21, "onset_of_direct_absorption_at_10_per_μm_eV": 2.34, "direct_absorption_at_589_nm_per_μm": 0.91, "efficiency_of_an_ideal_solar_cell_0.5_μm_thick_by_direct_absorption_percent": 18.6}, "ground_state": {"method": "r²SCAN+U", "program": "dft", "energy_above_hull_meV_per_atom": 7, "magnetic_order": "antiferromagnetic"}, "notes_on_the_results": {"notes": ["Every transition is moved up by 0.97 eV, which makes the least direct gap 2.01 eV, as in HSE06. The band gap in HSE06 is 1.89 eV, and without phonons nothing is absorbed between the two.", "The transition across r²SCAN+U's least direct gap is weak: its Kane energy 2|p|²/m is 0.02 eV, as a mean over polarisations. That is summed over the 2 transitions within about 0.03 eV of the lowest. The first transition at that point whose mean Kane energy is 1 eV or more lies 2.97 eV higher.", "The polarisations' onsets lie close together: their spread, from where one reaches 1 per μm to where all do, is 0.07 eV.", "Up to 9 eV, the mean ε₂, smoothed by 0.1 eV, has peaks of 6.2 at 2.6 eV and 6.1 at 6.8 eV.", "Light of 589 nm lies above the direct gap, so the index there is the real part of a complex one, which we haven't tested and which can change fast with the wavelength. The mean index rises by 0.3809 from 656 to 486 nm, for an Abbe number of 5.9, which doesn't count, since the crystal absorbs at or near those wavelengths.", "Sunlight (AM1.5G) offers 17.1 mA/cm² above the band gap of 1.89 eV, of which a film 500 nm thick on a mirror, with no reflection at its front, absorbs 12.7 by direct transitions. With only the radiative loss of a perfect absorber with that gap, a film's efficiency would be 18.6%.", "HSE06 can hold up moments and open a false gap in a compound of a 4d or 5d metal that is really a metal, as many ruthenates and molybdates are.", "The remaining notes are on the crystal's structure and ground state.", "The crystal has moments on Ru, which has no U, and in our tests on such compounds the gap in r²SCAN+U was typically a third of HSE06's."]}, "run_times": {"this_property": ["HSE06 single point with band energies (40 atoms, 16 k-points, bands at 4 k-points, spin-polarised): 95 s on 32 vCPUs (AMD EPYC).", "r²SCAN+U single point with independent-particle optics (40 atoms, 80 k-points, 359 bands, k·p interpolation between the k-points, spin-polarised): 5.0 min on 16 vCPUs (AMD EPYC).", "r²SCAN+U single point with independent-particle optics (40 atoms, 80 k-points, 1 k-point for the optics, 110 empty bands, spin-polarised): 3.8 min on 16 vCPUs (AMD EPYC).", "Together these used 3.2 vCPU-hours."]}}